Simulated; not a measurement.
{"formula": "Sr3CaMn2FeO10", "space_group": "I4mm", "property": "magnetocrystalline anisotropy and orbital moments", "method": {"name": "r²SCAN with spin–orbit coupling, by second variation with a local stand-in for r²SCAN's exchange–correlation kernel in the spins' response", "program": "dft", "known_error": "On 20 ferromagnetic metals in our tests, given their measured structures and orders, it had the measured easy direction for 15 and the anisotropy constant within a factor of two for 10, but another order can reverse its sign."}, "notes": ["These values belong to the calculated collinear order, which may well not be the real one, and another order would have others.", "The finest k-mesh has 1,600 points, with 115 empty bands and a smearing of 0.1 eV.", "An element's sites are numbered as they come in the structure.", "The remaining notes are on the crystal's structure and ground state.", "r²SCAN+U can choose the wrong magnetic order, or give one to a crystal that really has none."], "caution": "The crystal's structure or ground state is in some doubt; see the notes after the results.", "values": {"anisotropy_constant_MJ_per_m3": null}, "structure": {"cell": {"a": 3.8, "c": 27.49}, "sites": [["Sr", "2a", 0, 0, 0], ["Sr", "2a", 0, 0, 0.1339], ["Sr", "2a", 0, 0, 0.2736], ["Ca", "2a", 0, 0, 0.4044], ["Mn", "2a", 0, 0, 0.5618], ["Mn", "2a", 0, 0, 0.8457], ["Fe", "2a", 0, 0, 0.7037], ["O", "2a", 0, 0, 0.4924], ["O", "2a", 0, 0, 0.633], ["O", "2a", 0, 0, 0.7751], ["O", "2a", 0, 0, 0.9132], ["O", "4b", 0, 0.5, 0.0639], ["O", "4b", 0, 0.5, 0.2041], ["O", "4b", 0, 0.5, 0.346]], "relaxed_in": "r²SCAN+U (U = 1.7 eV on Mn and 2.5 eV on Fe)", "starting_structure": "a calculated one from the Materials Project"}, "ground_state": {"method": "r²SCAN+U", "program": "dft", "energy_above_hull_meV_per_atom": 28, "magnetic_order": "ferromagnetic", "kind_of_order_is_decided_in_this_method": false}, "notes_on_the_results": {"notes": ["None of the figures below is given as a value, since it is an oxide or a halide that comes out as a metal, which is often false and then spoils the anisotropy.", "Spin–orbit coupling is added to the collinear state by second variation. In r²SCAN the spin moments within atomic spheres are Mn1 2.51, Mn2 2.46, Fe 3.15, O1 0.03, O2 0.10, O3 0.10, O5 0.06, O6 0.13, O7 0.06 μB. This calculation leaves out the U, so its moments and gap differ from the ground state's. The net spin moment gives μ₀M = 0.59 T. The magnetic atoms are taken to be those of Mn1, Mn2 and Fe.", "The easy axis comes out as c. Spins at right angles to it, along a, cost 0.0211 meV per magnetic atom more, so K = 0.051 MJ/m³, to within about 0.006 from the k-points and their smearing.", "Orbital moments within atomic spheres, in second variation, with the spins along c and then along a, and positive where parallel to the atom's spin: Mn1 −0.020 and −0.017; Mn2 −0.020 and −0.017; Fe 0.007 and 0.008; O1 0.000 and 0.002; O2 0.000 and 0.003; O3 0.000 and 0.003; O4 0.000 and 0.002; O5 0.003 and 0.001; O6 0.003 and 0.002; O7 0.003 and 0.001 μB.", "The remaining notes are on the crystal's structure and ground state.", "The magnetic order is undecided, since the lowest states are too close to rank with confidence.", "The Fe ions lie on a symmetry axis and, by a rough count from the net moment, may have their d level partly filled, and no run started from a Jahn–Teller distortion that alternates from ion to ion. So r²SCAN+U could have missed a gap that needs such a distortion, or an order of the orbitals or charges.", "The crystal comes out as a metal with its U, which suits insulators: a U favours moments, and an order of charges or orbitals that would open a gap can be missed."]}, "run_times": {"this_property": ["r²SCAN single point with force-theorem magnetic anisotropy, 2 runs (17 atoms, 200 k-points, spin-polarised): 65 s and 3.0 min (1,600-point k-mesh for the non-self-consistent bands) on 16 vCPUs (AMD EPYC).", "pymatgen, Ewald sums of magnetic dipoles: 2 s on 4 vCPUs (AMD EPYC).", "Together these used 65 vCPU-minutes."]}}